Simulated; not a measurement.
{"formula": "Pd5RhSe12", "space_group": "C2/m", "property": "Bader charges", "method": {"name": "r²SCAN+rVV10, with Bader's analysis of the density", "program": "our DFT code", "known_error": "In our tests on over 100 crystals, our DFT code's and VASP's mean charges of an element differed by 0.01 e in the median, and by about 0.3 e at most, in perchlorates, where our DFT code's match a calculation with all the electrons."}, "notes": ["A Bader charge is not an oxidation state: in a salt it's usually smaller, and in an alloy it also counts how the atoms share the space.", "Our own script averages the atoms' charges, and gives any maximum of the density on a bond between two like atoms of a non-metal or metalloid to those atoms.", "Electrons between the atoms, as in an electride, count as an atom's unless the density has a maximum there."], "structure": {"cell": {"a": 6.426, "b": 11.129, "c": 10.65, "beta": 78.5}, "sites": [["Pd", "2a", 0, 0, 0], ["Pd", "4g", 0, 0.3333, 0], ["Pd", "4h", 0, 0.1666, 0.5], ["Rh", "2d", 0, 0.5, 0.5], ["Se", "4i", 0.2106, 0, 0.3759], ["Se", "4i", 0.3745, 0, 0.875], ["Se", "8j", 0.2063, 0.3348, 0.3759], ["Se", "8j", 0.1254, 0.1667, 0.125]], "relaxed_in": "r²SCAN+rVV10", "starting_structure": "a calculated one from the Alexandria database"}, "values": {"mean_charges_e": {"Pd": 0.29, "Rh": 0.33, "Se": -0.15}, "mean_basin_volumes_Å3": {"Pd": 15.5, "Rh": 15.3, "Se": 23.4}}, "ground_state": {"method": "r²SCAN+rVV10", "program": "our DFT code", "energy_above_hull_meV_per_atom": 21, "magnetic_order": "none"}, "run_times": {"this_property": ["Our DFT code, r²SCAN+rVV10 single point with Bader charges (18 atoms, 288 k-points): 39 s on 16 vCPUs (Intel Xeon)."]}}